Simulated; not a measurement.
{"formula": "Cs2NaSmCl6", "space_group": "Fm-3m", "property": "lattice thermal conductivity", "of": {"temperature_K": 600}, "method": {"name": "the phonons' Boltzmann equation by relaxation times, with three-phonon and isotope scattering, and wave-like tunnelling between branches, on forces from r²SCAN+rVV10", "program": "Our DFT code and phono3py 4.13, with our own scripts for the force constants", "known_error": "In our tests near 300 K, some in PBEsol, crystals that were too anharmonic for this method or had imaginary modes came out at 0.3 to 4 times the measured value."}, "notes": ["The crystal is taken as perfectly ordered, and any mixing of its elements on one kind of site, as in a solid solution, would usually lower the conductivity, and greatly if their masses differ widely.", "The 4f levels that are held in the core, which scatter phonons in a real crystal, are left out.", "Our tests of these vibrations against measurement had no crystal with a partly filled 4f shell in the core.", "The remaining notes are on the crystal's structure and ground state.", "Sm is calculated as trivalent, with its 4f electrons held in the core, so their moment and levels are left out. Its PAW file is pslibrary's, regenerated with an added f projector that was set by agreement with VASP.", "Sm's empty 4f level may really lie below the conduction band, and narrow the gap.", "The gap in r²SCAN+rVV10 is usually too narrow, unless a real 4f level lies inside it."], "caution": "Some of these results are doubtful; see the notes after them.", "structure": {"cell": {"a": 10.742}, "sites": [["Cs", "8c", 0.25, 0.25, 0.25], ["Na", "4a", 0, 0, 0], ["Sm", "4b", 0.5, 0.5, 0.5], ["Cl", "24e", 0.2511, 0, 0]], "relaxed_in": "r²SCAN+rVV10", "starting_structure": "a calculated one from the Materials Project"}, "values": {"conductivity_W_per_m_K": null}, "ground_state": {"method": "r²SCAN+rVV10", "program": "our DFT code", "energy_above_hull_meV_per_atom": 0, "magnetic_order_without_4f_moments": "none"}, "notes_on_the_results": {"notes": ["The conductivity isn't settled, since the fitted force constants give imaginary phonons, among them one of 12i cm⁻¹ at Γ, with 100% of its kinetic energy on Cl, so the crystal may be unstable at 0 K in this method, though the error from the fit or the k-points can be as large in a soft mode.", "With the imaginary modes simply left out, phono3py gives 0.23 W/(m K) at 600 K, as a mean over directions. That is by relaxation times and tunnelling, and without four-phonon scattering. It may be far off, and counts as no value. In our test in DFT, five real crystals with modes of up to 110i cm⁻¹ came out at 0.3 to 1.9 times their measured conductivities.", "Its harmonic spectrum, by frozen waves, leaves it unsettled whether any mode is imaginary. The lowest came out at 10i cm⁻¹ at Γ."]}, "run_times": {"this_property": ["Drawing of randomly displaced supercells: 1 s on 4 vCPUs (AMD EPYC).", "Our DFT code, r²SCAN+rVV10 single point, 38 runs: from 13 s (40 atoms, 2 k-points) to 37 s (50 atoms, 2 k-points) on 4 vCPUs (AMD EPYC), summing to 13 min.", "Our DFT code, r²SCAN+rVV10 single point, 18 runs: from 7 s (40 atoms, 4 k-points) to 19 s (50 atoms, 2×2×2 k-mesh) on 16 vCPUs (AMD EPYC), summing to 3.9 min.", "Our DFT code, r²SCAN DFPT permittivity and Born charges with their ground state (10 atoms, 3×3×3 k-mesh, 4×4×4 k-mesh for the field's response in a reduced basis, 8×8×8 k-mesh for the sum of the electric susceptibility): 2.6 min on 4 vCPUs (AMD EPYC).", "phono3py, harmonic phonons, after a fit of force constants to given forces (10 atoms, 729 q-points): 10 s on 16 vCPUs (AMD EPYC).", "phono3py, phonon Boltzmann transport by relaxation times with three-phonon scattering, after a fit of force constants to given forces (10 atoms, 729 q-points): 22 s on 16 vCPUs (AMD EPYC).", "Together these used 2.2 vCPU-hours."]}}